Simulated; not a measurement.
{"material": "YPt₂ on GaN(10-10)", "family": "contacts to nitride semiconductors", "design": {"semiconductor": "GaN", "face": "(10-10)", "contact": "YPt2"}, "name": "YPt₂ on GaN(10-10)", "semiconductor": "GaN", "semiconductor_face": "(10-10)", "contact": "YPt2", "contact_structure": "relaxed from COD 2310882", "contact_space_group": "Fd-3m", "spin": "none, so any magnetic order is left out", "terminating_element": null, "segregated_element": null, "method": "Periodic cells of alternating semiconductor and contact, each with two interfaces and its own orientation of the contact, which takes the strain. The learned potential PET-MAD chose each cell's endings and arrangement. Our DFT code then relaxed all but the semiconductor's middle in r²SCAN (PAW, 480 eV). A barrier joins r²SCAN's Fermi level to the bulk's HSE06 band edges through the electrostatic potential in that middle, with spin–orbit coupling in the valence edge. It and the interface energy are means of the cell's two interfaces. The interface energy is against the bulk semiconductor and the strained contact, whose strain energy is the learned potential's, at the chemical potentials given, which are in the middle of any range that is left free, and against the pure element for any added atoms. That with no reservoir has each cell at the potentials that favour it least, of those that the two crystals allow. A relaxation has settled once its forces are under 0.12 eV/Å and the next step promises under 0.03 eV, or once they are under 0.35 eV/Å and two steps have gained under 0.03 eV.", "check_against_measurements": {"summary": "This method failed its comparison with measurements on such contacts. Against published electron barriers of 13 contacts on GaN and AlN, it was 1.16 eV off (root mean square), though studies of n-type and p-type layers differ by more than that among themselves. Within one study, the difference between two contacts was 1.00 eV off, which is worse than the 0.42 eV of predicting none. AlGaN₂, BN, most compounds and interface energies are unchecked. That comparison came before the search was made to favour stoichiometric faces, and a rerun of most of its cases was still worse than predicting none. The calculated gaps of GaN and AlN are 3.15 and 5.61 eV, against a measured 3.43 (Liu et al., MRS Proceedings) and 6.02 (Physical Review B 82, 075208, 2010). So these values are this method's, and aren't known to be a real contact's.", "properties": {}}, "notes": ["every interface is clean and at 0 K; the search lets the outer 3 to 4 Å of each crystal mix, which for a reactive metal can take up most or all of the contact, as that may be only 11 Å thick", "the search is short and can miss the lowest arrangement, and the barriers have no image lowering or band bending", "the k-mesh is shifted to leave out the zone's centre, so states at a band's very edge aren't sampled; a negative barrier means that the Fermi level lies in the band, and its size is rough", "VASP supplied the band edges' small steps from the k-mesh to the true extrema, and the spin–orbit shift", "in choosing the cells, any more or less N than a stoichiometric face has was priced at whichever end of the semiconductor's range of chemical potentials favours it least"], "caution": "Some of these results are doubtful; see the notes after them.", "electron_barrier_eV": 1.57, "hole_barrier_eV": 1.58, "hse06_band_gap_eV": 3.15, "interface_energy_J_per_m2": 0.76, "interface_energy_with_no_reservoir_J_per_m2": 1.48, "values_are": "means over the cells", "cells_without_a_result": 0, "barrier_standard_error_eV": 0.27, "barrier_standard_error_is": "from the 0.27 eV by which such a contact's cells usually scatter", "chemical_potentials_against_the_elements_eV": {"Ga": -0.65, "N": -0.65, "Y": -1.78, "Pt": -0.89}, "cells": [{"contact_face": "(111)", "contact_strains_percent": [2.1, -3.9], "area_angstrom2": 49.7, "formula": "Ga47N47Pt27Y16", "electron_barrier_eV": 1.57, "hole_barrier_eV": 1.58, "interface_energy_J_per_m2": 0.76, "rough_electron_barriers_at_the_semiconductors_upper_and_lower_faces_from_the_field_in_its_middle_eV": [1.63, 1.51], "k_mesh": [6, 4, 1], "largest_force_eV_per_angstrom": 0.071, "relaxation_settled": true, "thickest_mixed_layer_angstrom": 2.4, "contact_atoms": 43, "contact_atoms_over_3.6_angstrom_from_the_semiconductors": 27, "structure_from_the_learned_potential": {"lattice_angstrom": [[0.0, 5.194, 0.0], [-9.565, 0.0, 0.0], [-2.399, 2.561, 38.481]], "species": ["Pt", "Pt", "Pt", "Pt", "Pt", "Pt", "Y", "Y", "Pt", "Pt", "Y", "Pt", "Y", "N", "Ga", "Ga", "N", "Ga", "N", "Ga", "Ga", "N", "N", "N", "Ga", "N", "Ga", "N", "Ga", "Ga", "Ga", "N", "Ga", "N", "N", "Ga", "N", "Ga", "N", "Ga", "N", "Ga", "N", "Ga", "N", "Ga", "N", "Ga", "N", "Ga", "N", "Ga", "N", "Ga", "N", "Ga", "N", "Ga", "N", "Ga", "N", "Ga", "N", "Ga", "N", "Ga", "N", "Ga", "N", "Ga", "N", "Ga", "N", "Ga", "N", "Ga", "N", "Ga", "N", "Ga", "N", "Ga", "N", "N", "Ga", "N", "Ga", "Ga", "N", "Ga", "N", "N", "Ga", "Ga", "N", "N", "Ga", "N", "Ga", "N", "Ga", "N", "Ga", "N", "Ga", "N", "Y", "Y", "Pt", "Pt", "Y", "Ga", "Y", "Pt", "Pt", "Pt", "Pt", "Pt", "Pt", "Y", "Y", "Pt", "Pt", "Y", "Y", "Pt", "Pt", "Pt", "Pt", "Pt", "Pt", "Y", "Y", "Pt", "Pt", "Y", "Y"], "cartesian_positions_angstrom": [[-0.929, 1.599, -14.927], [-5.606, 1.622, -14.908], [-5.633, 4.202, -14.911], [-0.916, 4.216, -14.913], [-8.078, 0.322, -14.422], [-3.302, 2.929, -14.456], [-3.412, 0.325, -13.073], [-7.255, 2.879, -12.56], [-0.535, 0.328, -12.528], [-6.072, 0.317, -12.461], [-1.374, 2.909, -12.127], [-4.561, 3.028, -11.398], [-8.047, 0.178, -10.412], [-8.014, 2.974, -10.374], [-4.814, 0.171, -10.24], [-1.539, 5.234, -10.135], [-1.569, 3.287, -9.974], [-6.342, 2.612, -9.313], [-3.188, 0.629, -9.263], [-3.178, 2.584, -9.257], [-9.547, 2.617, -9.137], [-6.278, 0.679, -9.114], [-0.103, 0.701, -9.029], [-6.37, 3.245, -7.434], [-3.196, 5.186, -7.392], [-3.221, 3.226, -7.406], [-6.359, 5.202, -7.339], [-9.543, 3.257, -7.314], [-0.013, 5.203, -7.277], [-4.792, 2.588, -6.463], [-1.607, 2.592, -6.453], [-4.766, 0.634, -6.429], [-7.948, 2.599, -6.441], [-1.632, 0.636, -6.415], [-7.952, 0.646, -6.414], [-4.778, -0.001, -4.596], [-4.786, 3.234, -4.618], [-1.604, -0.001, -4.586], [-1.599, 3.236, -4.609], [-7.966, 0.001, -4.585], [-7.962, 3.24, -4.601], [-6.377, 2.599, -3.682], [-6.377, 0.642, -3.682], [-3.188, 2.599, -3.682], [-3.188, 0.642, -3.682], [0.0, 2.599, -3.682], [0.0, 0.642, -3.682], [-3.188, 0.002, -1.841], [-3.188, 3.239, -1.841], [0.0, 0.002, -1.841], [0.0, 3.239, -1.841], [-6.377, 0.002, -1.841], [-6.377, 3.239, -1.841], [-4.783, 2.599, -0.92], [-4.783, 0.642, -0.92], [-1.594, 2.599, -0.92], [-1.594, 0.642, -0.92], [-7.971, 2.599, -0.92], [-7.971, 0.642, -0.92], [-1.594, 0.002, 0.92], [-1.594, 3.239, 0.92], [-7.971, 0.002, 0.92], [-7.971, 3.239, 0.92], [-4.783, 0.002, 0.92], [-4.783, 3.239, 0.92], [-3.188, 2.599, 1.841], [-3.188, 0.642, 1.841], [0.0, 2.599, 1.841], [0.0, 0.642, 1.841], [-6.377, 2.599, 1.841], [-6.377, 0.642, 1.841], [0.0, 0.002, 3.682], [0.0, 3.239, 3.682], [-6.377, 0.002, 3.682], [-6.377, 3.239, 3.682], [-3.188, 0.002, 3.682], [-3.188, 3.239, 3.682], [-1.594, 2.598, 4.584], [-1.594, 0.644, 4.597], [-7.969, 2.602, 4.613], [-7.967, 0.641, 4.611], [-4.784, 2.596, 4.582], [-4.787, 0.643, 4.598], [-4.786, 3.245, 6.404], [-4.792, 5.198, 6.436], [-1.597, 3.247, 6.41], [-1.595, 5.201, 6.436], [-7.957, 5.2, 6.454], [-7.965, 3.238, 6.472], [-3.193, 2.609, 7.313], [-9.552, 0.651, 7.351], [-3.203, 0.655, 7.34], [-0.029, 2.605, 7.36], [-6.342, 2.605, 7.366], [-6.373, 0.647, 7.406], [-3.202, 3.284, 9.121], [-0.021, 5.199, 9.177], [-0.15, 3.267, 9.171], [-3.198, 5.222, 9.182], [-6.203, 3.265, 9.183], [-6.317, 5.204, 9.261], [-1.604, 0.682, 10.018], [-1.704, 2.638, 10.159], [-7.972, 0.412, 10.238], [-4.656, 2.626, 10.17], [-4.744, 0.661, 10.22], [-7.954, 2.746, 10.391], [-1.424, 0.225, 12.149], [-8.001, 0.086, 12.408], [-2.794, 2.954, 12.501], [-4.849, 0.421, 12.444], [-6.342, 3.031, 12.835], [-9.354, 2.829, 13.52], [-4.566, 2.91, 14.626], [-2.3, 1.433, 14.761], [-9.391, 0.292, 14.938], [-7.014, 1.556, 14.817], [-7.068, 4.195, 14.967], [-2.119, 4.019, 15.007], [-9.374, 2.881, 16.716], [-4.562, 0.267, 16.114], [-6.016, 2.833, 17.023], [-1.399, 0.338, 17.126], [-7.545, 0.277, 17.645], [-3.009, 2.858, 17.634], [-5.206, 4.152, 19.255], [-0.456, 1.586, 19.328], [-5.246, 1.545, 19.263], [-0.442, 4.202, 19.3], [-7.62, 2.883, 19.286], [-2.844, 0.282, 19.398], [-7.6, 0.28, 20.895], [-2.664, 2.881, 20.956], [-4.523, 0.275, 21.528], [-9.243, 2.896, 21.548], [-5.818, 2.869, 22.022], [-1.013, 0.283, 22.405]]}, "structure_relaxed_in_r2scan": {"lattice_angstrom": [[0.0, 5.194, 0.0], [-9.565, 0.0, 0.0], [-2.406, 2.552, 38.477]], "species": ["Pt", "Pt", "Pt", "Pt", "Pt", "Pt", "Y", "Y", "Pt", "Pt", "Y", "Pt", "Y", "N", "Ga", "Ga", "N", "Ga", "N", "Ga", "Ga", "N", "N", "N", "Ga", "N", "Ga", "N", "Ga", "Ga", "Ga", "N", "Ga", "N", "N", "Ga", "N", "Ga", "N", "Ga", "N", "Ga", "N", "Ga", "N", "Ga", "N", "Ga", "N", "Ga", "N", "Ga", "N", "Ga", "N", "Ga", "N", "Ga", "N", "Ga", "N", "Ga", "N", "Ga", "N", "Ga", "N", "Ga", "N", "Ga", "N", "Ga", "N", "Ga", "N", "Ga", "N", "Ga", "N", "Ga", "N", "Ga", "N", "N", "Ga", "N", "Ga", "Ga", "N", "Ga", "N", "N", "Ga", "Ga", "N", "N", "Ga", "N", "Ga", "N", "Ga", "N", "Ga", "N", "Ga", "N", "Y", "Y", "Pt", "Pt", "Y", "Ga", "Y", "Pt", "Pt", "Pt", "Pt", "Pt", "Pt", "Y", "Y", "Pt", "Pt", "Y", "Y", "Pt", "Pt", "Pt", "Pt", "Pt", "Pt", "Y", "Y", "Pt", "Pt", "Y", "Y"], "cartesian_positions_angstrom": [[-0.937, 1.632, -14.907], [-5.622, 1.622, -14.883], [-5.672, 4.199, -14.922], [-0.948, 4.247, -14.919], [-8.114, 0.329, -14.393], [-3.326, 2.952, -14.479], [-3.425, 0.354, -13.112], [-7.336, 2.852, -12.554], [-0.528, 0.349, -12.527], [-6.078, 0.288, -12.476], [-1.482, 2.929, -12.121], [-4.586, 3.045, -11.359], [-8.029, 0.165, -10.388], [-7.986, 2.969, -10.347], [-4.807, 0.192, -10.256], [-1.546, 5.249, -10.149], [-1.557, 3.296, -9.97], [-6.305, 2.613, -9.319], [-3.186, 0.634, -9.25], [-3.184, 2.59, -9.257], [-9.544, 2.607, -9.14], [-6.269, 0.682, -9.105], [-0.098, 0.692, -9.034], [-6.362, 3.246, -7.437], [-3.192, 5.186, -7.39], [-3.212, 3.228, -7.402], [-6.352, 5.202, -7.333], [-9.537, 3.252, -7.313], [-0.009, 5.198, -7.279], [-4.787, 2.59, -6.462], [-1.603, 2.592, -6.456], [-4.759, 0.639, -6.424], [-7.94, 2.596, -6.446], [-1.627, 0.639, -6.414], [-7.95, 0.646, -6.414], [-4.777, -0.001, -4.596], [-4.786, 3.236, -4.614], [-1.604, -0.001, -4.589], [-1.598, 3.237, -4.609], [-7.966, 0.001, -4.587], [-7.962, 3.24, -4.602], [-6.377, 2.599, -3.682], [-6.377, 0.642, -3.682], [-3.188, 2.599, -3.682], [-3.188, 0.642, -3.682], [0.0, 2.599, -3.682], [0.0, 0.642, -3.682], [-3.188, 0.002, -1.841], [-3.188, 3.239, -1.841], [0.0, 0.002, -1.841], [0.0, 3.239, -1.841], [-6.377, 0.002, -1.841], [-6.377, 3.239, -1.841], [-4.783, 2.599, -0.92], [-4.783, 0.642, -0.92], [-1.594, 2.599, -0.92], [-1.594, 0.642, -0.92], [-7.971, 2.599, -0.92], [-7.971, 0.642, -0.92], [-1.594, 0.002, 0.92], [-1.594, 3.239, 0.92], [-7.971, 0.002, 0.92], [-7.971, 3.239, 0.92], [-4.783, 0.002, 0.92], [-4.783, 3.239, 0.92], [-3.188, 2.599, 1.841], [-3.188, 0.642, 1.841], [0.0, 2.599, 1.841], [0.0, 0.642, 1.841], [-6.377, 2.599, 1.841], [-6.377, 0.642, 1.841], [0.0, 0.002, 3.682], [0.0, 3.239, 3.682], [-6.377, 0.002, 3.682], [-6.377, 3.239, 3.682], [-3.188, 0.002, 3.682], [-3.188, 3.239, 3.682], [-1.595, 2.596, 4.588], [-1.594, 0.643, 4.596], [-7.97, 2.601, 4.617], [-7.967, 0.641, 4.607], [-4.784, 2.596, 4.585], [-4.786, 0.642, 4.596], [-4.784, 3.242, 6.404], [-4.789, 5.192, 6.438], [-1.598, 3.242, 6.41], [-1.597, 5.195, 6.438], [-7.959, 5.196, 6.453], [-7.966, 3.237, 6.472], [-3.194, 2.6, 7.318], [-9.556, 0.647, 7.341], [-3.201, 0.648, 7.344], [-0.031, 2.599, 7.364], [-6.341, 2.598, 7.367], [-6.371, 0.643, 7.394], [-3.2, 3.272, 9.121], [-0.022, 5.195, 9.172], [-0.148, 3.256, 9.176], [-3.196, 5.21, 9.193], [-6.203, 3.253, 9.184], [-6.32, 5.196, 9.249], [-1.6, 0.677, 10.037], [-1.707, 2.633, 10.177], [-7.975, 0.43, 10.206], [-4.656, 2.619, 10.19], [-4.752, 0.649, 10.224], [-7.952, 2.744, 10.396], [-1.406, 0.212, 12.165], [-8.022, 0.139, 12.366], [-2.856, 2.956, 12.49], [-4.837, 0.4, 12.441], [-6.291, 3.006, 12.844], [-9.312, 2.828, 13.518], [-4.537, 2.91, 14.665], [-2.284, 1.422, 14.736], [-9.375, 0.288, 14.939], [-6.996, 1.559, 14.823], [-7.036, 4.2, 14.934], [-2.082, 4.002, 15.009], [-9.363, 2.869, 16.713], [-4.546, 0.278, 16.121], [-6.029, 2.846, 17.018], [-1.393, 0.383, 17.12], [-7.528, 0.271, 17.632], [-2.996, 2.875, 17.67], [-5.226, 4.18, 19.238], [-0.46, 1.554, 19.376], [-5.226, 1.562, 19.26], [-0.467, 4.168, 19.254], [-7.626, 2.868, 19.302], [-2.846, 0.272, 19.412], [-7.626, 0.278, 20.883], [-2.672, 2.891, 20.962], [-4.574, 0.27, 21.532], [-9.269, 2.929, 21.564], [-5.85, 2.875, 21.983], [-1.034, 0.3, 22.387]]}}], "notes_on_the_results": {"notes": ["in its cell the two crystals have mixed, so the interface isn't abrupt: the barrier there is that of the mixed layer found, and not of the contact's own crystal and face, and the interface energy includes the heat of that reaction, as far as this thin cell and short search let it go", "the search could add or remove atoms at the chemical potentials given, as if from a reservoir, and the interface energy includes what that gained; had the two crystals been their only source, with pure elements left over, the same cells would give 1.48 J/m², or less if those elements reacted in turn"]}, "run_times": ["structure search with the learned potential PET-MAD (137 atoms): 728 s on 16 vCPUs (AMD EPYC).", "r²SCAN relaxation in our DFT code (137 atoms): 200 s on 16 vCPUs (AMD EPYC).", "r²SCAN single point in our DFT code (137 atoms): 1,088 s on 16 vCPUs (AMD EPYC)."]}